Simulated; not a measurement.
{"formula": "CsBrF2", "space_group": "Pnma", "property": "effective masses", "method": {"name": "r²SCAN without spin–orbit coupling or phonons, as the bare bands' conductivity masses, averaged over each edge's carriers at 300 K", "program": "The DFT code and BoltzTraP2 26.3.1"}, "notes": ["A carrier's mass is the harmonic mean over directions.", "The distance to the next band is the least at one k-point, among the states within 0.1 eV of the edge.", "A density-of-states mass gives the effective density of states at 300 K, and can lie under the conductivity mass where a band isn't parabolic.", "Values are capped at 50 mₑ. A heavier mass is only rough, and the interpolation's noise can make it far too light.", "Coordinates of k are in the reciprocal axes of the conventional cell.", "The remaining notes are on the crystal's structure and ground state.", "The gap of a halide in r²SCAN is typically 25 to 35% too narrow, by our tests."], "caution": "Some of these results are doubtful; see the notes after them.", "structure": {"cell": {"a": 10.176, "b": 5.426, "c": 7.892}, "sites": [["Cs", "4c", 0.1032, 0.25, 0.1483], ["Br", "4c", 0.1547, 0.25, 0.6143], ["F", "4c", 0.0103, 0.25, 0.7791], ["F", "4c", 0.3016, 0.25, 0.4492]], "relaxed_in": "r²SCAN", "starting_structure": "a calculated one, made by putting other elements into a structure from the Materials Project or the Crystallography Open Database and relaxing it with the learned potential PET-OMat"}, "values": {"electron_mass_mₑ": 3.4, "electron_masses_by_direction_mₑ": {"along b": 2.7, "along a": 2.7, "along c": 7.2}, "electron_density_of_states_mass_mₑ": 5.1, "effective_density_of_conduction_states_at_300_K_per_cm3": 2.9e+20, "conduction_bottom_at": "near k = (0, 0, 0.33)", "distance_to_the_next_conduction_band_eV": 0.0, "hole_mass_mₑ": 18, "hole_masses_by_direction_mₑ": {"along a": 10, "along c": 20, "along b": "over 50"}, "hole_density_of_states_mass_mₑ": 13, "effective_density_of_valence_states_at_300_K_per_cm3": 1.2e+21, "valence_top_at": "Γ", "distance_to_the_next_valence_band_eV": 0.0}, "ground_state": {"method": "r²SCAN", "program": "dft", "energy_above_hull_meV_per_atom": 10, "magnetic_order": "none"}, "notes_on_the_results": {"notes": ["Holes, whose edge lies at Γ: 10.5 mₑ along a, 20.4 along c and 56 along b, with a harmonic mean of 18.5. Their density-of-states mass, with all bands and valleys, is 13.0 mₑ. At the edge's own wavevector, the next band lies 0.08 eV lower. Among the states within 0.1 eV of the edge, that vertical distance falls to zero.", "The remaining notes are on the crystal's structure and ground state.", "The crystal lies 10 meV per atom above another structure of this formula, one from our own calculations in space group R-3m."], "on_the_method": {"known_error": "We have no test on bands as narrow as its electrons' and holes', whose masses depend strongly on the functional, and whose real carriers often hop as small polarons."}}, "run_times": {"this_property": ["r²SCAN single point with band energies, 5 runs (16 atoms, 24 k-points): from 5 s (bands at 143 k-points) to 37 s (bands at 320 k-points) on 16 vCPUs, summing to 88 s.", "r²SCAN single point with band energies, 2 runs (16 atoms, 24 k-points): 17 s (bands at 2 k-points) and 25 s (bands at 16 k-points) on 4 vCPUs (Intel Xeon).", "BoltzTraP2, band interpolation and Boltzmann transport (16 atoms, 12 bands, 332 irreducible k-points): 9 s on 4 vCPUs (AMD EPYC).", "Together these used 27 vCPU-minutes."]}}